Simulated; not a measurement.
{"formula": "Sc2Zn3Ga3", "space_group": "Pmmm", "property": "Bader charges", "method": {"name": "r²SCAN, with Bader's analysis of the density", "program": "our DFT code", "known_error": "In our tests on over 100 crystals, our DFT code's and VASP's mean charges of an element differed by 0.01 e in the median, and by about 0.3 e at most, in perchlorates, where our DFT code's match a calculation with all the electrons."}, "notes": ["Sites are numbered by element in the order of the structure's list, and are given only where an element's atoms differ by 0.05 e or more.", "A Bader charge is not an oxidation state: in a salt it's usually smaller, and in an alloy it also counts how the atoms share the space.", "Our own script averages the atoms' charges, and gives any maximum of the density on a bond between two like atoms of a non-metal or metalloid to those atoms.", "Electrons between the atoms, as in an electride, count as an atom's unless the density has a maximum there."], "structure": {"cell": {"a": 4.036, "b": 4.085, "c": 7.985}, "sites": [["Sc", "2q", 0, 0, 0.2524], ["Zn", "1e", 0, 0.5, 0], ["Zn", "2t", 0.5, 0.5, 0.2422], ["Ga", "1b", 0.5, 0, 0], ["Ga", "1d", 0.5, 0, 0.5], ["Ga", "1g", 0, 0.5, 0.5]], "relaxed_in": "r²SCAN", "starting_structure": "a calculated one from the Alexandria database"}, "values": {"mean_charges_e": {"Sc": 1.43, "Zn": -0.35, "Ga": -0.6}, "charges_of_unlike_sites_e": {"Ga1": -0.63, "Ga2": -0.6, "Ga3": -0.56}, "mean_basin_volumes_Å3": {"Sc": 11.2, "Zn": 17.0, "Ga": 19.5}}, "ground_state": {"method": "r²SCAN", "program": "our DFT code", "energy_above_hull_meV_per_atom": 32, "magnetic_order": "none"}, "run_times": {"this_property": ["Our DFT code, r²SCAN single point with Bader charges (8 atoms, 648 k-points): 28 s on 4 vCPUs (AMD EPYC)."]}}